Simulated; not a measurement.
{"formula": "Zr2Fe5AlB2", "space_group": "Pbam", "property": "magnetocrystalline anisotropy and orbital moments", "method": {"name": "r²SCAN with spin–orbit coupling, in the projected form, by second variation, summed by tetrahedra, without the spins' canting", "program": "dft", "known_error": "On 20 ferromagnetic metals in our tests, given their measured structures and orders, it had the measured easy direction for 16 and the anisotropy constant within a factor of two for 10, but another order can reverse its sign. r²SCAN has no unique form for spins that can tilt. On 60 random magnets with small cells, in the DFT code but with smearing, older PAW data and coarser k-meshes, the spin–orbit part in its multicollinear form, which we trust less, differed from the projected form's by a median of 21%, and had the other sign for 6."}, "notes": ["In the calculated order, spins are parallel out to 2.50 Å, and opposed in all of the Fe1–Fe2 pairs at 2.56 Å and in none of the Fe2–Fe3 pairs at 2.60 Å. An element's sites are numbered as they come in the structure. The real crystal's pattern can be another.", "The remaining notes are on the crystal's structure and ground state.", "r²SCAN puts the magnetic metals Cr, Fe and Co too low in energy beside many of their compounds, so one that has been made can seem unstable, most of all where that element is among its competing phases.", "r²SCAN can give a metal moments that are too large, or that the real one lacks, and can choose the wrong order."], "caution": "The crystal's structure or ground state is in some doubt; see the notes after the results.", "values": {"anisotropy_constant_MJ_per_m3": 0.68, "anisotropy_energy_meV_per_magnetic_atom": 0.1, "easy_axis": "c", "hard_axis": "a", "direction_is_clear_of_the_k_point_error": true, "orbital_moments_μB": {"spins along c": {"Zr": -0.002, "Fe1": 0.022, "Fe3": 0.05, "Fe2": 0.051, "B": 0.0}, "spins along b": {"Zr": -0.004, "Fe1": 0.027, "Fe3": 0.042, "Fe2": 0.052, "B": -0.002}}}, "structure": {"cell": {"a": 8.588, "b": 8.994, "c": 3.127}, "sites": [["Zr", "4g", 0.1896, 0.1606, 0], ["Fe", "2b", 0, 0, 0.5], ["Fe", "4h", 0.0459, 0.7192, 0.5], ["Fe", "4h", 0.2223, 0.4155, 0.5], ["Al", "2c", 0, 0.5, 0], ["B", "4g", 0.1105, 0.8736, 0]], "relaxed_in": "r²SCAN", "starting_structure": "a calculated one from the Alexandria database"}, "ground_state": {"method": "r²SCAN", "program": "dft", "energy_above_hull_meV_per_atom": 180, "magnetic_order": "antiferromagnetic", "kind_of_order_is_decided_in_this_method": false}, "notes_on_the_results": {"notes": ["Spin–orbit coupling is added to the collinear state by second variation. In r²SCAN the spin moments within atomic spheres are Zr ±0.08, Fe1 ±1.17, Fe3 ±1.98, Fe2 ±1.92, Al ±0.05 μB.", "The easiest direction is c. Spins along b cost 0.102 meV per magnetic atom more, and along a, the hardest, 0.161. The barrier between the first two is K = 0.68 MJ/m³, to within about 0.03 from the k-points and how they are summed.", "In meV per magnetic atom, the energy along b less that along c is made of +0.064 from spin–orbit coupling in second variation with smearing, +0.008 from removing the smearing and +0.030 from the dipolar fields between the atoms (without a sample's shape). Half the change in each element's spin–orbit energy is Zr +0.011, Fe +0.053, Al −0.001, B +0.000. That splits what two elements cause together equally between them, and would add up to the first part if second order were exact.", "Orbital moments are means over a site's atoms, projected on orthogonalised (Löwdin) atomic orbitals, in second variation, and positive where parallel to the atom's spin.", "The dipolar part is summed over the spin density of the run without spin–orbit coupling. It leaves out each atom's field on itself, taking an atom to be all the points that lie nearest to it.", "In its projected form, r²SCAN sees the spin density only along the direction that is being tested, so a tilt of the spins away from that direction has no exchange field. Symmetry lets the spins cant when they lie along some of these directions. The projected form leaves out the energy of that canting, which can exceed the whole anisotropy, and reverse its sign.", "The finest k-mesh has 1,296 points. The directions' energies are summed on it by tetrahedra, which have no smearing but converge more slowly with the k-mesh. The density, the spin and orbital moments and the elements' shares have a Gaussian smearing of 0.1 eV. The PAW data and the cutoff, of 561 eV, are the defaults of the DFT code.", "The anisotropy is for 0 K, and includes the dipolar energy. We haven't tested the orbital moments against measurements. The anisotropy belongs to the distorted crystal, and can be quite different in space group P4/mbm, with which the relaxation began.", "The remaining notes are on the crystal's structure and ground state.", "The crystal's relaxation began in space group P4/mbm with 20 atoms in the primitive cell, and didn't keep that symmetry.", "The magnetic order is undecided, since the lowest states are too close to rank with confidence.", "Against the structure on which the magnetic orders were first compared, the lowest one's relaxation strains the crystal by up to 3.4% and shifts atoms by up to 0.19 Å."]}, "run_times": {"this_property": ["r²SCAN single point (20 atoms, 162 k-points, spin-polarised): 78 s on 8 vCPUs (Intel Xeon).", "NumPy and SciPy, dipolar sum over the spin density: 15 s on 8 vCPUs (Intel Xeon).", "r²SCAN single point with force-theorem magnetic anisotropy, continued from the converged state (20 atoms, 162 k-points, 1,296-point k-mesh for the non-self-consistent bands, spin-polarised): 17 min on 8 vCPUs (Intel Xeon).", "Together these used 2.5 vCPU-hours."]}}